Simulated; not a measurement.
{"formula": "MnPO4·H2O", "space_group": "C2/c", "property": "effective masses", "method": {"name": "r²SCAN+U without spin–orbit coupling or phonons, as the bare bands' conductivity masses, averaged over each edge's carriers at 300 K", "program": "The DFT code and BoltzTraP2 26.3.1"}, "notes": ["A carrier's mass is the harmonic mean over directions.", "The distance to the next band is the least at one k-point, among the states within 0.1 eV of the edge.", "The moments are held in their order, which a real crystal may have lost at 300 K. Another order, even of nearly the same energy, can halve or double a heavy mass.", "Values are capped at 50 mₑ. A heavier mass is only rough, and the interpolation's noise can make it far too light.", "These masses can depend strongly on the U, and with the same U two codes differed by a quarter in one of our tests. Real carriers in such a crystal may hop as small polarons, which are left out.", "The remaining notes are on the crystal's structure and ground state.", "In our tests on oxides, the gap in r²SCAN with a U missed measured ones by 0.5 eV on average, and was about as often too wide as too narrow.", "r²SCAN+U can choose the wrong magnetic order, or give one to a crystal that really has none."], "caution": "Some of these results are doubtful; see the notes after them.", "values": {"electron_mass_mₑ": 20, "electron_masses_by_direction_mₑ": {"along b": 12, "at 3° from c": 15, "at 3° from the normal to the bc plane": "over 50"}, "electron_density_of_states_mass_mₑ": 17, "effective_density_of_conduction_states_at_300_K_per_cm3": 1.8e+21, "distance_to_the_next_conduction_band_of_its_spin_eV": 0.0, "hole_mass_mₑ": 5.2, "hole_masses_by_direction_mₑ": {"at 8° from [101]": 3.7, "along b": 4.3, "at 13° from [10−1]": 13}, "hole_density_of_states_mass_mₑ": 7.2, "effective_density_of_valence_states_at_300_K_per_cm3": 4.8e+20, "distance_to_the_next_valence_band_of_its_spin_eV": 0.0}, "structure": {"cell": {"a": 6.864, "b": 7.574, "c": 7.396, "beta": 112.02}, "sites": [["Mn", "4c", 0.25, 0.25, 0], ["H", "8f", 0.088, 0.0238, 0.7033], ["P", "4e", 0, 0.4226, 0.25], ["O", "4e", 0, 0.8999, 0.25], ["O", "8f", 0.0368, 0.306, 0.0969], ["O", "8f", 0.1971, 0.461, 0.8452]], "relaxed_in": "r²SCAN+U (U = 1.7 eV on Mn)", "starting_structure": "a measured one from the Crystallography Open Database"}, "ground_state": {"method": "r²SCAN+U", "program": "dft", "energy_above_hull_meV_per_atom": 0, "magnetic_order": "antiferromagnetic"}, "notes_on_the_results": {"notes": ["Electrons: 12.5 mₑ along b, 14.6 at 3° from c and 190 at 3° from the normal to the bc plane, with a harmonic mean of 19.5. Their density-of-states mass, with all bands and valleys, is 17.2 mₑ. At the edge's own wavevector, the next band of its spin lies 0.10 eV higher. Among the states within 0.1 eV of the edge, that vertical distance falls to zero.", "The gap of these bands, 2.18 eV, is well under HSE06's, 3.83, but HSE06 can overstate the gaps of such compounds, so either may be the nearer.", "The magnetic cell is twice as large as the crystal's primitive cell. That folds the bands, so the next band can be the same one, brought from another wavevector."], "on_the_method": {"known_error": "We have no test on magnets or on bands as narrow as its electrons' and holes', whose masses depend strongly on the functional and the U, and whose real carriers often hop as small polarons."}}, "run_times": {"this_property": ["r²SCAN+U single point with band energies, 6 runs (36 atoms, 120 k-points, spin-polarised): from 23 s (bands at 52 k-points) to 65 s (bands at 320 k-points) on 16 vCPUs (AMD EPYC), summing to 4.9 min.", "BoltzTraP2, band interpolation and Boltzmann transport (36 atoms, 12 bands, 466 irreducible k-points): 7 s on 4 vCPUs (AMD EPYC).", "Together these used 79 vCPU-minutes."]}}